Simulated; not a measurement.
{"formula": "YNiGe3", "space_group": "Cmmm", "property": "plasma frequency and Fermi velocity", "method": {"name": "r²SCAN", "program": "The DFT code and BoltzTraP2 26.3.1", "known_error": "In our tests on 28 metals, its plasma frequencies missed the measured ones by 13% in the median and were mostly too high, most of all in the magnets Fe and FeSn, at 1.7 and 2.6 times the measured."}, "notes": ["BoltzTraP2 interpolated the bands from 546 irreducible k-points. The sums over the Fermi surface are at 300 K, without spin–orbit coupling. The plasma frequency is Drude's, unscreened. All electrons are taken to have one mean free path λ, which isn't calculated. Correlations that make electrons heavier are left out."], "values": {"plasma_frequency_eV": 4.11, "rms_fermi_velocity_1e5_m_per_s": 6.85, "resistivity_times_mean_free_path_1e-16_ohm_m2": 21.4, "lowest_plasma_frequency_eV": 2.53, "highest_plasma_frequency_eV": 4.81, "resistivity_times_mean_free_path_along_best_axis_1e-16_ohm_m2": 15.7, "resistivity_times_mean_free_path_along_worst_axis_1e-16_ohm_m2": 53.0}, "structure": {"cell": {"a": 4.073, "b": 21.48, "c": 4.082}, "sites": [["Y", "4i", 0, 0.1685, 0], ["Ni", "4j", 0, 0.39, 0.5], ["Ge", "4i", 0, 0.4428, 0], ["Ge", "4j", 0, 0.0574, 0.5], ["Ge", "4j", 0, 0.2837, 0.5]], "relaxed_in": "r²SCAN", "starting_structure": "a calculated one from the Materials Project"}, "ground_state": {"method": "r²SCAN", "program": "dft", "energy_above_hull_meV_per_atom": 0, "magnetic_order": "none"}, "notes_on_the_results": {"notes": ["The plasma frequency is 4.81 eV along a, 4.60 along c and 2.53 along b, with a root mean square of 4.11.", "The resistivity times λ is 15.7 × 10⁻¹⁶ Ω m² along a, 17.3 along c and 53.0 along b, with a harmonic mean of 21.4."]}, "run_times": {"this_property": ["r²SCAN single point with band energies, 5 runs (10 atoms, 240 k-points): from 8 s (bands at 96 k-points) to 15 s (bands at 320 k-points) on 16 vCPUs (AMD EPYC), summing to 61 s.", "BoltzTraP2, band interpolation and Boltzmann transport, 3 runs (10 atoms, 5 bands): from 5 s (238 irreducible k-points) to 6 s (546 irreducible k-points) on 4 vCPUs (AMD EPYC), summing to 17 s.", "Together these used 17 vCPU-minutes."]}}